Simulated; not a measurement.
{"formula": "YCu", "space_group": "Pm-3m", "property": "relaxed structure and ground state", "method": {"name": "revPBE+D3", "program": "dft", "in_general": "The crystal is relaxed with density functional theory in a plane-wave PAW code, using revPBE+D3, with spin. That is revPBE, a GGA functional, with the D3(BJ) correction for dispersion forces. DFT starts from a learned potential's guess (PET-MAD or PET-OMat) where that lies near the starting structure, and from the starting structure too where the guess goes far. A few collinear magnetic orders are tried wherever a moment survives, and the relaxation keeps the starting symmetry unless such an order lowers it. All this is at 0 K, for perfectly ordered crystals, without zero-point energy, spin–orbit coupling or a Hubbard U."}, "values": {"volume_Å3_per_atom": 19.81, "density_g_per_cm3": 6.39, "formation_energy_eV_per_atom": -0.164, "band_gap_eV": 0.0, "magnetic_order": "none"}, "structure": {"cell": {"a": 3.409}, "sites": [["Y", "1a", 0, 0, 0], ["Cu", "1b", 0.5, 0.5, 0.5]], "relaxed_in": "revPBE+D3", "starting_structure": "a calculated one from the Materials Project", "before_relaxation": {"space_group": "Pm-3m", "cell": {"a": 3.458}, "sites": [["Y", "1a", 0, 0, 0], ["Cu", "1b", 0.5, 0.5, 0.5]]}}, "notes_on_the_results": {"notes": ["Relaxed YCu: space group Pm-3m, 2 atoms in the primitive cell, 19.81 Å³ per atom, 6.39 g/cm³", "Neighbours: Y has 8 Cu at 2.95 Å and 6 Y at 3.41 Å. Cu has 8 Y at 2.95 Å and 6 Cu at 3.41 Å.", "Formation energy: −0.164 eV per atom, from hcp Y (space group P6_3/mmc) and fcc Cu (space group Fm-3m).", "Magnetism: no moments. No lower state came from starting with parallel or opposed spins.", "Band gap (revPBE+D3): none, so it is a metal. The density of states at the Fermi level, averaged over about 0.1 eV, is 0.55 per eV per atom."]}, "run_times": {"this_calculation": ["revPBE+D3 single point, 10 runs: from 3 s (2 atoms, 1,458 k-points, light settings) to 6 s (4 atoms, 864 k-points, spin-polarised, light settings) on 4 vCPUs (AMD EPYC), summing to 47 s.", "revPBE+D3 relaxation, 2 runs (2 atoms): 7 s (5,324 k-points, 2 steps) and 19 s (2,000 k-points, 6 steps) on 4 vCPUs.", "revPBE+D3 single point with band energies (2 atoms, 1,024 k-points, bands at 190 k-points): 4 s on 4 vCPUs (AMD EPYC).", "s-dftd3, D3 dispersion energies at several volumes (2 atoms): 1 s on 4 vCPUs (Intel Xeon).", "Together these used 5.2 vCPU-minutes."]}}